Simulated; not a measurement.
{"reaction": "[RuO₂F(OH)(H₂O)] + H₂O + 2 e⁻ ⇌ [RuF(OH)₅]²⁻", "what": "Reduction of Ru(VI) with 1 × fluoride, at a net charge of 0, to Ru(IV), with no proton", "ligand": {"name": "fluoride", "as_a_neutral_molecule": "HF", "SMILES_without_its_movable_protons,_and_with_its_donors_numbered": "[F-:1]"}, "about": "An equilibrium in water at 25 °C and infinite dilution, of the sort that decides what wet etches, cleans and polishes dissolve and keep in solution. A complex here has one central atom, and is given in its lowest form found, with whatever number of bound waters that has. Ions and ligands are crossed to fill series, so many of these species would really precipitate, polymerise or react further, or form too slowly to be seen, and none of that is considered.", "series": ["Reduction of M(VI) with 1 × fluoride, at a net charge of 0, to M(IV), with no proton", "Reduction of Ru(VI) with 1 × L, at a net charge of 0, to Ru(IV), with no proton", "Reduction of Ru(VI) with n × fluoride, at a net charge of 0, to Ru(IV), with no proton", "Reduction of Ru(VI) with 1 × fluoride, at a net charge of q, to Ru(IV), with no proton"], "method": {"solvent": "There are two models of the water, both inside a continuum. The fuller one gives each solute 12 explicit outer waters, beyond any that are bound to its centre. The other has no outer waters. The continuum has no hydrogen bonds, and hydrates small or highly charged ions too weakly, so without outer waters a reaction that neutralises charge is often too favourable by many powers of ten.", "structures": "The learned potential OrbMol-v2, with a cheap continuum and corrections from DFT, searched the number of bound waters, the donors, the protons' places, the shape and the conformation. The lowest forms were then relaxed in B3LYP-D4 by PySCF, in C-PCM water with SMD's radii, with def2-SVP on H to F, def2-TZVP on heavier atoms (less the main groups' f functions), and diffuse functions on N, chalcogens and halogens. They were ranked by their free energy in ωB97M-V, the main method, less 8 kJ/mol for each bound water, which is our estimate of its gain from outer waters. The lowest was given outer waters, as were any close second and any likely form with one or two more bound waters, which may last only among outer ones. The lowest of those was then taken, by that method and the potential's vibrations, or by DFT's own where those were in doubt. It's used in every method. The model with no outer waters uses the form from which that cluster was begun, which needn't be its own lowest. Except under its clusters, a species is described below as it is with no outer waters.", "outer_waters": "The learned potential searched about 250 arrangements of the outer waters on that form, and B3LYP-D4 relaxed the whole of the likeliest cluster in which the solute keeps its protons and ligands. Its vibrations are from one-sided differences of DFT's forces, less the potential's estimate of their anharmonic error. A solute X has the chemical potential of X(H₂O)₁₂, less that of (H₂O)₁₂ at a twelfth of the liquid's concentration. One minimum so stands for the liquid's many arrangements. Bound waters may come off as it relaxes, which leaves more than 12 outer ones, and those further ones are subtracted at water's own chemical potential. The solute's conformation isn't searched again among the waters, so it may keep an inner hydrogen bond that they would really open. A free ligand, or an ion with only water's ligands, usually has the mean of two or three independent searches. Any CCSD(T) value with outer waters is ωB97M-V's, plus what CCSD(T) changes in the reaction without them, in which each proton is for this counted as H₃O⁺ less H₂O. There is none if a species has another form among the waters.", "free_energies": "All methods share the terms for nuclear motion: a rigid rotor with B3LYP-D4's unscaled harmonic vibrations, from differences of its forces, with Grimme's free-rotor entropy for modes under about 100 cm⁻¹. Small imaginary wavenumbers, which waters' nearly free turns often give, count as real. The terms include the spin's multiplicity and the symmetry number, which for a complex and its clusters is that of its donors on the nearest ideal polyhedron, halved if it's chiral and its ligand isn't. A linear complex has the whole molecule's, if that is larger. Other forms, conformers and orbital degeneracy aren't counted. Solutes are at 1 mol/L, and water is the pure liquid.", "stand_ins": "So it searched again, with a closed-shell element standing in for the centre, for the outer waters of [RuO₂F(OH)(H₂O)], and for the forms and outer waters of [RuF(OH)₅]²⁻. DFT relaxed both results with the real element, and the second was taken if it was clearly lower or a new form.", "energies": "Final energies are single points by PySCF, in the def2-TZVPD basis with density fitting, in SMD's continuum of water at 25 °C, with SMD18's radii for Br and I and at least 2 Å for each metal. Elements past Kr have def2's scalar-relativistic core potentials, and there is no other relativity, no spin–orbit coupling and no counterpoise correction. The second continuum is C-PCM, with 1.2 times the van der Waals radii (1.32 Å for H, and at least 2.4 Å for metals) and no surface tensions. The values in a vacuum are on the same structures. There most ions with two or more negative charges don't bind their last electrons, which only the basis holds in. Open shells are unrestricted. Several fillings of the centre's open shell were tried where its levels lie close. ", "water": "With outer waters, a water molecule's chemical potential is the step from (H₂O)₁₂ to (H₂O)₁₃, by the means of about 16 searches of each. Without them, it's that of one molecule in the continuum, at 55.34 mol/L.", "protons": "With outer waters, the proton's chemical potential is calculated, as the step from (H₂O)₁₂ to H⁺(H₂O)₁₂. Without them it isn't calculated: its hydration free energy is −1112.5 kJ/mol, which Tissandier and colleagues derived from measurements (as given by Kelly, Cramer and Truhlar, J. Phys. Chem. B 111, 408).", "electrons": "The electron is at the standard hydrogen electrode, with H₂ gas at 1 bar calculated in the same method.", "properties": "Charges, spins and Wiberg's bond orders are of ωB97M-V's orbitals in SMD, in intrinsic atomic orbitals that are built on the free atoms' Hartree–Fock orbitals. The frontier levels are that calculation's too, where the lowest empty one is often a diffuse state, and the dipole is about the centre of mass.", "tests": "Of 464 species that were searched again with twice the starts, 13 came out over 14 kJ/mol lower with outer waters, which is 2.5 powers of ten in a constant, and 13 as much higher. The largest fall was 25 kJ/mol. Of 925 searches of outer waters on ions that had several, 1 ended over 25 kJ/mol above their middle one, or the lower of two. Such a stray is left out, but wouldn't be noticed in a complex with a ligand, which nearly always has only one. In 189 reactions with no outer waters, ωB97M-V/def2-QZVPPD was 2.9 kJ/mol from the main method on average (4.2% of their free energies' mean size). In 189 reactions with no outer waters, ωB97M-V by Psi4 was 0.9 kJ/mol from the main method on average (1.3% of their free energies' mean size).", "runs": "The runs below include those on rival forms, whose warnings needn't apply to the forms that are used."}, "results": [{"model": "with 12 outer waters", "equation": "[RuO₂F(OH)(H₂O)] + H₂O + 2 e⁻ ⇌ [RuF(OH)₅]²⁻", "known_error": "Against 76 potentials that were measured, or follow from measured constants, ωB97M-V's values with 12 outer waters were 0.20 V off on average (34% of their mean size), with a mean error of +0.12. The other methods' average misses were: PBE0-D3(BJ) 0.19, r²SCAN-D4 0.31, CCSD(T) 0.08 (on 12). Between like-charged cases that differ only in the ion or the ligand, the 104 changes were off by 35% of their measured mean size, and 96% of the 83 of 0.2 V or more had the right sign. Within one oxidation state, the 46 changes were off by 14% of their measured mean size, and 100% of the 35 of 0.2 V or more had the right sign. The check of ωB97M-V, whose marks were 0.3 V, 50% and 85%, was passed. For the 2 with this case's charges, the mean error was −0.18. Too few have this ion or this ligand to give an error for those.", "scatter": "Independent searches of one solute's outer waters scatter by about 6 kJ/mol, which here is a standard deviation of about 0.04 in the value.", "standard potential against the hydrogen electrode, in V": {"ωB97M-V": 1.09, "PBE0-D3(BJ)": 0.83, "r²SCAN-D4": 0.58}, "agreement": "The 3 methods agree in sign, and span 0.51, or 47% of ωB97M-V's value. They share the structures and the model of the water, whose errors aren't in that spread."}, {"model": "with no outer waters", "equation": "[RuO₂F(OH)(H₂O)] + H₂O + 2 e⁻ ⇌ [RuF(OH)₅]²⁻", "known_error": "Against 76 potentials that were measured, or follow from measured constants, ωB97M-V's values with no outer waters were 0.47 V off on average (83% of their mean size), with a mean error of +0.43. The other methods' average misses were: PBE0-D3(BJ) 0.36, r²SCAN-D4 0.27, LC-ωPBE-D3(BJ) 0.44, CCSD(T) 0.29 (on 12). Between like-charged cases that differ only in the ion or the ligand, the 104 changes were off by 29% of their measured mean size, and 99% of the 83 of 0.2 V or more had the right sign. Within one oxidation state, the 46 changes were off by 18% of their measured mean size, and 100% of the 35 of 0.2 V or more had the right sign. The check of ωB97M-V, whose marks were 0.3 V, 50% and 85%, was missed. For the 2 with this case's charges, the mean error was −0.12. Too few have this ion or this ligand to give an error for those.", "standard potential against the hydrogen electrode, in V": {"ωB97M-V": 0.94, "PBE0-D3(BJ)": 0.55, "r²SCAN-D4": 0.3, "LC-ωPBE-D3(BJ)": 0.75}, "agreement": "The 4 methods agree in sign, and span 0.64, or 68% of ωB97M-V's value. They share the structures and the model of the water, whose errors aren't in that spread.", "in_another_continuum": {"ωB97M-V in C-PCM": 0.8}}], "free_energy's_parts_kJ_per_mol, with H₂ as the reductant": {"ωB97M-V energy in a vacuum": 2869.4, "ωB97M-V SMD solvation": -815.8, "the protons' cited hydration": -2225.1, "B3LYP-D4 nuclear motion, with spin and symmetry": -10.4, "total with no outer waters": -181.9, "ωB97M-V change to the model with outer waters": -29.4, "total with 12 outer waters": -211.3}, "species": [{"species": "[RuO₂F(OH)(H₂O)]", "spin": "triplet", "spins_tried": ["triplet", "singlet"], "ωB97M-V_⟨S²⟩": 2.01, "coordination_number": 5, "shape": "trigonal bipyramidal", "opposite_each_other": ["F and H₂O"], "bonds_to_the_centre": [{"donor": "F", "B3LYP-D4_lengths_Å": [1.933], "ωB97M-V_bond_orders": [0.45]}, {"donor": "O", "B3LYP-D4_lengths_Å": [1.709, 1.71], "ωB97M-V_bond_orders": [1.5, 1.5]}, {"donor": "OH", "B3LYP-D4_lengths_Å": [1.867], "ωB97M-V_bond_orders": [0.7]}, {"donor": "H₂O", "B3LYP-D4_lengths_Å": [2.115], "ωB97M-V_bond_orders": [0.29]}], "ωB97M-V_charges_e": {"Ru": 1.85, "F": -0.62, "O, on average": -0.53, "H₂O": 0.22, "OH": -0.38}, "ωB97M-V_spin_on_the_centre": 0.94, "most_positive_proton": {"on": "O", "ωB97M-V_charge_e": 0.454, "B3LYP-D4_bond_length_Å": 0.975}, "ωB97M-V_levels_eV": {"highest filled": -10.351, "lowest empty": -2.096}, "ωB97M-V_dipole_D": 8.6, "ωB97M-V_SMD_solvation_energy_kJ_per_mol": -100.8, "B3LYP-D4_zero_point_energy_kJ_per_mol": 124.2, "symmetry_number": 1, "searched": {"relaxations by the learned potential": 264, "constitutions ranked by DFT": 10, "forms that DFT began to relax": 13}, "other_forms": [{"form": "[RuOF(OH)₃]", "spin": "singlet", "shape": "trigonal bipyramidal", "donors": {"F": 1, "OH": 3, "O": 1}, "free_energy_above_it_with_no_outer_waters_kJ_per_mol": {"ωB97M-V": -6.4, "PBE0-D3(BJ)": -0.8, "r²SCAN-D4": -6.7, "LC-ωPBE-D3(BJ)": 3.6}}, {"form": "[RuO₂F(OH)(H₂O)]", "spin": "singlet", "shape": "trigonal bipyramidal", "donors": {"F": 1, "OH": 1, "O": 2, "H₂O": 1}, "free_energy_above_it_with_no_outer_waters_kJ_per_mol": {"ωB97M-V": 4.4, "PBE0-D3(BJ)": 11.0, "r²SCAN-D4": 7.0, "LC-ωPBE-D3(BJ)": 16.6}}], "B3LYP-D4_harmonic_wavenumbers_cm⁻¹": "128 173 203 236 242 253 287 305 406 410 534 650 665 826 867 910 920 1601 3682 3697 3769", "B3LYP-D4_atoms_Å": "Ru 0.000 0.000 0.000; F -1.187 -1.495 0.298; O 1.418 -0.913 0.281; O -0.530 0.856 1.382; O 1.202 1.656 -0.532; O -0.790 0.181 -1.682; H 0.687 2.469 -0.693; H 1.725 1.504 -1.341; H -1.487 -0.491 -1.817", "forms_compared_with_outer_waters": {"about": "Each is from its own search, and as DFT left it. Their free energies are by ωB97M-V and the learned potential's vibrations, and are unsure by about 10 kJ/mol. ", "forms": [{"form": "[RuO₂F(OH)(H₂O)]", "spin": "triplet", "shape": "trigonal bipyramidal", "donors": {"F": 1, "O": 2, "H₂O": 1, "OH": 1}, "free_energy_kJ_per_mol": 0}, {"form": "[RuOF(OH)₃]", "spin": "singlet", "shape": "trigonal bipyramidal", "donors": {"F": 1, "OH": 3, "O": 1}, "free_energy_kJ_per_mol": 39}, {"form": "[RuOF(OH)₃(H₂O)]", "spin": "singlet", "shape": "octahedral", "donors": {"F": 1, "OH": 3, "O": 1, "H₂O": 1}, "free_energy_kJ_per_mol": 44}]}, "its_clusters_with_outer_waters": [{"hydrogen_bonds_given_to_the_outer_waters": 3, "hydrogen_bonds_taken_from_them": 3, "ωB97M-V_charge_on_them_e": 0.23, "B3LYP-D4_bonds_to_the_centre_Å": {"F": [1.97], "O": [1.71, 1.711], "OH": [1.864], "H₂O": [2.038]}, "ωB97M-V_chemical_potential_less_that_with_no_outer_waters_kJ_per_mol": -9.4}], "the_first_cluster's_B3LYP-D4_atoms_Å": "Ru 0.000 0.000 0.000; F -1.332 -1.452 -0.030; O 1.283 -1.106 0.229; O -0.633 0.640 1.456; O 1.332 1.539 -0.103; O -0.598 0.483 -1.699; H 0.976 2.500 -0.041; H 1.974 1.507 -0.884; H -1.366 -0.069 -2.081; O 0.428 4.692 -2.568; H 0.023 5.529 -2.840; H -0.146 3.967 -2.944; O 2.657 3.611 -3.702; H 3.366 4.227 -3.940; H 1.929 4.156 -3.311; O 0.703 4.006 0.078; H 1.609 4.314 0.333; H 0.573 4.327 -0.847; O 3.281 4.601 0.793; H 3.673 5.355 0.327; H 3.810 3.817 0.505; O 4.656 2.326 0.059; H 4.214 1.923 -0.719; H 5.573 2.474 -0.217; O 1.233 1.847 -5.261; H 1.287 1.945 -6.223; H 1.845 2.518 -4.875; O 1.473 -0.277 -3.509; H 1.389 0.339 -4.271; H 0.733 -0.028 -2.917; O -0.876 2.567 -3.554; H -0.237 2.286 -4.246; H -0.763 1.903 -2.841; O -2.491 -0.859 -2.892; H -2.136 -1.781 -2.790; H -2.413 -0.652 -3.836; O -1.297 -3.184 -2.177; H -0.421 -3.141 -2.630; H -1.174 -2.717 -1.326; O 3.063 1.455 -2.060; H 2.968 2.259 -2.628; H 2.671 0.724 -2.595; O 1.112 -2.993 -3.533; H 1.010 -3.323 -4.438; H 1.271 -2.022 -3.629"}, {"species": "[RuF(OH)₅]²⁻", "spin": "triplet", "spins_tried": ["triplet", "singlet"], "ωB97M-V_⟨S²⟩": 2.009, "coordination_number": 6, "shape": "octahedral", "opposite_each_other": ["F and OH", "OH and OH", "OH and OH"], "bonds_to_the_centre": [{"donor": "F", "B3LYP-D4_lengths_Å": [1.993], "ωB97M-V_bond_orders": [0.4]}, {"donor": "OH", "B3LYP-D4_lengths_Å": [1.959, 1.995, 2.003, 2.011, 2.012], "ωB97M-V_bond_orders": [0.62, 0.55, 0.52, 0.52, 0.51]}], "ωB97M-V_charges_e": {"Ru": 1.7, "F": -0.7, "OH, on average": -0.6}, "ωB97M-V_spin_on_the_centre": 1.67, "most_positive_proton": {"on": "O", "ωB97M-V_charge_e": 0.378, "B3LYP-D4_bond_length_Å": 0.97}, "ωB97M-V_levels_eV": {"highest filled": -8.614, "lowest empty": 0.031}, "ωB97M-V_dipole_D": 4.53, "ωB97M-V_SMD_solvation_energy_kJ_per_mol": -947.4, "B3LYP-D4_zero_point_energy_kJ_per_mol": 176.4, "symmetry_number": 4, "searched": {"relaxations by the learned potential": 528, "constitutions ranked by DFT": 16, "forms that DFT began to relax": 28}, "other_forms": [{"form": "[RuF(OH)₅]²⁻", "spin": "singlet", "shape": "octahedral", "donors": {"F": 1, "OH": 5}, "free_energy_above_it_with_no_outer_waters_kJ_per_mol": {"ωB97M-V": 65.1, "PBE0-D3(BJ)": 75.2, "r²SCAN-D4": 75.5, "LC-ωPBE-D3(BJ)": 80.9}}], "B3LYP-D4_harmonic_wavenumbers_cm⁻¹": "157 184 189 190 211 220 223 240 245 267 271 281 356 408 417 463 478 482 507 560 808 835 852 869 940 3762 3766 3771 3772 3775", "B3LYP-D4_atoms_Å": "Ru 0.000 0.000 0.000; F -0.534 1.904 -0.251; O 0.304 -0.195 -1.962; O 1.904 0.610 0.218; O 0.512 -1.876 0.231; O -0.185 0.194 1.985; O -1.928 -0.512 -0.264; H -0.522 -0.478 -2.385; H 2.333 0.600 -0.652; H 0.544 -2.065 1.182; H -1.090 -0.013 2.268; H -2.403 -0.516 0.581", "its_clusters_with_outer_waters": [{"hydrogen_bonds_given_to_the_outer_waters": 4, "hydrogen_bonds_taken_from_them": 10, "ωB97M-V_charge_on_them_e": -0.7, "B3LYP-D4_bonds_to_the_centre_Å": {"F": [2.028], "OH": [1.933, 1.984, 2.006, 2.01, 2.016]}, "ωB97M-V_chemical_potential_less_that_with_no_outer_waters_kJ_per_mol": -43.9}], "the_first_cluster's_B3LYP-D4_atoms_Å": "Ru 0.000 0.000 0.000; F -0.488 1.836 -0.710; O -0.027 -0.718 -1.850; O 1.924 0.561 -0.147; O 0.455 -1.754 0.673; O -0.001 0.765 1.865; O -1.963 -0.403 0.104; H -0.798 -1.298 -1.956; H 2.288 0.529 -1.055; H 0.680 -1.701 1.623; H 0.612 1.524 1.904; H -2.337 -0.119 0.955; O 2.761 -2.924 -0.144; H 3.361 -2.306 0.319; H 1.871 -2.569 0.115; O 3.259 0.487 -2.705; H 2.976 -0.460 -2.788; H 4.207 0.449 -2.508; O 1.511 -0.988 3.309; H 2.346 -0.903 2.799; H 0.935 -0.285 2.916; O -2.464 3.165 0.637; H -2.607 2.561 1.394; H -1.757 2.717 0.127; O 3.623 -0.706 1.442; H 4.403 -0.146 1.566; H 3.011 -0.190 0.834; O -3.508 0.425 -1.934; H -2.939 0.123 -1.174; H -2.916 1.016 -2.448; O -2.542 -2.913 -0.671; H -2.342 -1.991 -0.354; H -3.325 -2.810 -1.231; O 2.162 -1.997 -2.715; H 1.312 -1.559 -2.431; H 2.497 -2.390 -1.876; O -2.491 1.129 2.599; H -1.504 1.024 2.452; H -2.627 1.116 3.557; O -1.573 2.113 -3.122; H -1.085 2.016 -2.270; H -1.055 1.602 -3.762; O -5.543 1.861 -0.812; H -6.354 1.504 -1.201; H -4.811 1.343 -1.235; O 2.169 2.727 1.373; H 2.893 2.543 1.989; H 2.173 1.958 0.737"}], "run_times": ["a search by a learned potential (OrbMol-v2, with a cheap continuum), with single points and forces by B3LYP-D4 in C-PCM water in PySCF, 4 runs (12 atoms): 101 to 217 s each on 8 vCPUs (AMD EPYC, Intel Xeon).", "relaxation of the likeliest forms by B3LYP-D4 in C-PCM water, in PySCF, 6 runs (12 atoms): 134 to 829 s each on 8 vCPUs (AMD EPYC).", "a search by a learned potential (OrbMol-v2, with a cheap continuum), with single points by B3LYP-D4 in C-PCM water in PySCF (3 atoms): 18 s on 8 vCPUs (AMD EPYC).", "relaxation of the likeliest forms by B3LYP-D4 in C-PCM water, in PySCF (3 atoms): 17 s on 4 vCPUs (AMD EPYC).", "vibrations by B3LYP-D4 in C-PCM water, in PySCF, 6 runs (2 to 12 atoms): 5 to 487 s each on 4 vCPUs (AMD EPYC, Intel Xeon).", "def2-TZVPD single points in PySCF, in four functionals in SMD water, and in ωB97M-V also in C-PCM and a vacuum, 15 runs (2 to 12 atoms): 5 to 624 s each on 4 vCPUs (AMD EPYC, Intel Xeon).", "a search for forms with more bound waters by a learned potential (OrbMol-v2, with a cheap continuum), with single points by B3LYP-D4 in C-PCM water in PySCF (12 atoms): 36 s on 8 vCPUs (AMD EPYC).", "a search of outer waters by a learned potential (OrbMol-v2, with a cheap continuum), 4 runs (45 to 48 atoms): 752 to 901 s each on 32 vCPUs (AMD EPYC).", "relaxation with outer waters by B3LYP-D4 in C-PCM water, in PySCF, 8 runs (45 to 48 atoms): 679 to 2,167 s each on 16 vCPUs (AMD EPYC, Intel Xeon).", "a search of outer waters by a learned potential (OrbMol-v2, with a cheap continuum), with a closed-shell stand-in for the centre, 4 runs (45 to 48 atoms): 935 to 1,074 s each on 32 vCPUs (AMD EPYC).", "def2-TZVPD single points in PySCF, in three functionals in SMD water, 4 runs (45 to 48 atoms): 1,003 to 1,395 s each on 16 vCPUs (AMD EPYC, Intel Xeon).", "vibrations with outer waters by B3LYP-D4 in C-PCM water, in PySCF, 4 runs (45 to 48 atoms): 1,576 to 2,179 s each on 32 vCPUs (AMD EPYC).", "a search by a learned potential (OrbMol-v2, with a cheap continuum and a closed-shell stand-in for the centre), with single points and forces by B3LYP-D4 in C-PCM water in PySCF, 2 runs (12 atoms): 120 to 150 s each on 8 vCPUs (AMD EPYC).", "vibrations by B3LYP-D4 in C-PCM water, in PySCF (12 atoms): 122 s on 16 vCPUs (AMD EPYC).", "relaxation by B3LYP-D4 in C-PCM water, in PySCF (2 atoms): 17 s on 4 vCPUs (AMD EPYC)."]}